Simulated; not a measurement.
{"formula": "LaNiGaN", "space_group": "P4/nmm", "property": "plasma frequency and Fermi velocity", "method": {"name": "r²SCAN", "program": "The DFT code and BoltzTraP2 26.3.1", "known_error": "In our tests on 28 metals, its plasma frequencies missed the measured ones by 13% in the median and were mostly too high, most of all in the magnets Fe and FeSn, at 1.7 and 2.6 times the measured."}, "notes": ["BoltzTraP2 interpolated the bands from 164 irreducible k-points. The sums over the Fermi surface are at 300 K, without spin–orbit coupling. The plasma frequency is Drude's, unscreened. All electrons are taken to have one mean free path λ, which isn't calculated. Correlations that make electrons heavier are left out."], "values": {"plasma_frequency_eV": 3.81, "rms_fermi_velocity_1e5_m_per_s": 5.16, "resistivity_times_mean_free_path_1e-16_ohm_m2": 18.2, "lowest_plasma_frequency_eV": 3.22, "highest_plasma_frequency_eV": 4.08, "resistivity_times_mean_free_path_along_best_axis_1e-16_ohm_m2": 16.3, "resistivity_times_mean_free_path_along_worst_axis_1e-16_ohm_m2": 24.0}, "structure": {"origin_choice": 2, "cell": {"a": 3.787, "c": 8.998}, "sites": [["La", "2c", 0.25, 0.25, 0.3536], ["Ni", "2a", 0.75, 0.25, 0], ["Ga", "2c", 0.25, 0.25, 0.8434], ["N", "2c", 0.25, 0.25, 0.6237]], "relaxed_in": "r²SCAN", "starting_structure": "a calculated one from the Alexandria database"}, "ground_state": {"method": "r²SCAN", "program": "dft", "energy_above_hull_meV_per_atom": 50, "magnetic_order": "none"}, "notes_on_the_results": {"notes": ["The plasma frequency is 4.08 eV in the ab plane and 3.22 along c, with a root mean square of 3.81. On their own k-mesh, these sums have 0.34 states per eV and atom at the Fermi level.", "The resistivity times λ is 16.3 × 10⁻¹⁶ Ω m² in the ab plane and 24.0 along c, with a harmonic mean of 18.2."]}, "run_times": {"this_property": ["r²SCAN single point with band energies, 2 runs (8 atoms, 384 k-points): 22 s (bands at 72 k-points) and 26 s (bands at 164 k-points) on 4 vCPUs (Intel Xeon).", "r²SCAN single point with band energies (8 atoms, 384 k-points, bands at 320 k-points): 18 s on 16 vCPUs (Intel Xeon).", "BoltzTraP2, band interpolation and Boltzmann transport, 2 runs (8 atoms, 5 bands): 3 s (72 irreducible k-points) and 4 s (164 irreducible k-points) on 4 vCPUs (AMD EPYC).", "Together these used 8.5 vCPU-minutes."]}}